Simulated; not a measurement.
{"formula": "La2Rh4InSn3", "space_group": "P-4m2", "property": "electric field gradients and quadrupole couplings", "method": {"name": "r²SCAN", "program": "dft", "known_error": "In our tests on 74 crystals, 83 quadrupole couplings of various elements lay typically 10% from the measured ones, and within 25% four times in five, though small ones can be far off."}, "notes": ["The gradients are for atoms at rest. Vzz is the tensor's principal value of largest size. A coupling is the size of eQVzz/h, for the isotope's tabulated quadrupole moment Q (Stone, IAEA, INDC(NDS)-0833, 2021). A site's number counts its element's sites in the structure's order.", "Spin–orbit coupling is left out, which can move the gradients at and beside In and Sn. In our tests it moved some heavy elements' by next to nothing, and Bi's in Bi₂Se₃ by over half."], "caution": "Some of these results are doubtful; see the notes after them.", "values": {"sites": {"La": {"Vzz_1e21_V_per_m2": 4.88, "asymmetry": 0.04, "isotope": "139La", "quadrupole_coupling_size_MHz": 24.3, "highest_NQR_line_MHz": 5.21}, "Rh1": {"Vzz_1e21_V_per_m2": -0.17, "asymmetry": 0.0}, "Rh2": {"Vzz_1e21_V_per_m2": 0.23, "asymmetry": 0.0}, "Rh3": {"Vzz_1e21_V_per_m2": 3.33, "asymmetry": 0.23}, "In": {"Vzz_1e21_V_per_m2": -3.04, "asymmetry": 0.0, "Vzz_axis": "along c", "isotope": "115In", "quadrupole_coupling_size_MHz": 56.7, "highest_NQR_line_MHz": 9.46}, "Sn1": {"Vzz_1e21_V_per_m2": -6.16, "asymmetry": 0.0}, "Sn2": {"Vzz_1e21_V_per_m2": -6.96, "asymmetry": 0.12}}}, "structure": {"cell": {"a": 4.501, "c": 10.78}, "sites": [["La", "2g", 0, 0.5, 0.2471], ["Rh", "1a", 0, 0, 0], ["Rh", "1b", 0.5, 0.5, 0], ["Rh", "2g", 0, 0.5, 0.6342], ["In", "1c", 0.5, 0.5, 0.5], ["Sn", "1d", 0, 0, 0.5], ["Sn", "2g", 0, 0.5, 0.8733]], "relaxed_in": "r²SCAN", "starting_structure": "a calculated one from the Alexandria database"}, "ground_state": {"method": "r²SCAN", "program": "dft", "energy_above_hull_meV_per_atom": 7, "magnetic_order": "none"}, "notes_on_the_results": {"notes": ["By Löwdin's projections, In's p orbital along the axis of Vzz holds 0.76 electrons, and the two across it 0.69 each on average. These counts move charge from anions to cations, so they compare only between sites with like neighbours, and to about 0.03 electron. In our tests an imbalance of under 0.2 electron followed the gradient poorly.", "At La, Rh1, Rh2, Rh3, Sn1 and Sn2, a coarser mesh of k-points may change the gradient by up to a quarter, or by 0.04 × 10²¹ V/m² where it is small."]}, "run_times": {"this_property": ["r²SCAN single point with electric field gradients (10 atoms, 1,800 k-points): 38 s on 16 vCPUs (AMD EPYC).", "r²SCAN single point with electric field gradients (10 atoms, 784 k-points): 54 s on 4 vCPUs (AMD EPYC).", "r²SCAN single point (10 atoms, 384 k-points): 49 s on 4 vCPUs (AMD EPYC).", "Together these used 17 vCPU-minutes."]}}